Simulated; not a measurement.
{"formula": "RhPt9Cu2", "space_group": "P4/mmm", "property": "orbital make-up of the electronic states", "method": {"name": "r²SCAN, with Löwdin's projections of the states", "program": "our DFT code", "known_error": "In our tests on 61 crystals, our DFT code and VASP agreed within 0.05 eV on a centre and 1 point on a share nine times in ten, but another choice of orbitals often changes a share by 10 to 60% of itself, and typically moves a centre by 0.1 eV, or by 0.3 for an early metal's d and 0.7 for a metal's p."}, "notes": ["Our DFT code projects the states on free atoms' orbitals, made orthogonal by Löwdin's method, and our own script averages over energy, so counts and shares are approximate.", "A shell's centre is the mean energy of the middle 80% of its filled states, over all its element's atoms, and its marks are the means around their 10% and 90% points. Its count includes its share of the bonds, so a formally empty shell has one too.", "Energies are from the Fermi level, and states are counted down to −12 eV. A shell may have gaps between its marks, so its centre is a mean and needn't be a level. Weight in a distant band can pull a mark far out, and the centre too.", "Densities of states are of both spins, and are converged to about 5%, except beside narrow peaks and in dips. Those at the Fermi level are averaged over about 0.1 eV, so beside a steep edge they take in its tail.", "The rest of the states lies in shells that aren't named, such as most elements' outer s, or in no orbital, as between the atoms. Most metals' empty p shells aren't projected on, so their neighbours' counts and shares take in part of that weight.", "These states are calculated without spin–orbit coupling, which would split Pt 5d.", "The remaining notes are on the crystal's structure and ground state.", "The magnetic orders were compared without spin–orbit coupling, which is strong on Rh, and can change which is lowest.", "r²SCAN can give a metal moments that are too large, or that the real one lacks, and can choose the wrong order."], "values": {"filled_shells": {"Rh 4d": {"electrons_per_atom": 8.2, "centre_eV": -2.77, "lower_mark_eV": -5.9, "upper_mark_eV": -0.4}, "Pt 5d": {"electrons_per_atom": 8.9, "centre_eV": -3.48, "lower_mark_eV": -6.1, "upper_mark_eV": -0.8}, "Cu 3d": {"electrons_per_atom": 9.7, "centre_eV": -2.22, "lower_mark_eV": -4.1, "upper_mark_eV": -0.8}}, "states_at_the_fermi_level_per_eV_per_atom": 0.91, "mean_states_per_eV_per_atom_in_ranges_from_the_fermi_level": {"−1.5 to 0 eV": 1.36, "−0.3 to 0 eV": 1.02, "0 to 0.3 eV": 0.9, "0 to 1.5 eV": 0.54}, "shares_at_the_fermi_level_percent": {"Pt 5d": 73, "Rh 4d": 12, "Cu 3d": 5, "the rest": 10}, "states_at_the_fermi_level_per_eV_per_atom_of_its_element": {"Rh 4d": 1.27, "Pt 5d": 0.89, "Cu 3d": 0.3}}, "structure": {"cell": {"a": 3.881, "c": 11.639}, "sites": [["Rh", "1a", 0, 0, 0], ["Pt", "1c", 0.5, 0.5, 0], ["Pt", "2e", 0, 0.5, 0.5], ["Pt", "2h", 0.5, 0.5, 0.3358], ["Pt", "4i", 0, 0.5, 0.1698], ["Cu", "2g", 0, 0, 0.3347]], "relaxed_in": "r²SCAN", "starting_structure": "a calculated one from the Alexandria database"}, "ground_state": {"method": "r²SCAN", "program": "our DFT code", "energy_above_hull_meV_per_atom": 4, "magnetic_order": "antiferromagnetic"}, "notes_on_the_results": {"notes": ["Within 1.5 eV of the Fermi level the density of states, per eV and atom and averaged over about 0.1 eV, is highest (1.83) at −0.80 eV. Within 1.5 eV of the Fermi level it is lowest (0.25) at the upper end of that range."]}, "run_times": {"this_property": ["Our DFT code, r²SCAN single point with density of states (24 atoms, 243 k-points, 867-point k-mesh for the density of states, spin-polarised): 69 s on 16 vCPUs (AMD EPYC)."]}}